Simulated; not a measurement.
{"material": "amorphous Ge₃₆Se₆₄", "nominal_atomic_percent": {"Ge": 36.0, "Se": 64.0}, "how_its_cells_were_made": "A learned potential (a NEP) cooled 6 melts of about 100 atoms (starting temperature 1200 K) at 0.7 K/ps, under 0.3 GPa, and another, PET-MAD, annealed them. VASP, in r²SCAN+rVV10 without spin, then relaxed each glass's atoms and volume at 0 K. The melts were cooled under a load, which was chosen to bring six trial glasses near their measured densities. So fast a quench leaves more disorder than a real glass has, and the composition may really crystallise or unmix.", "cell": "Number 2 of 6. One cell's values scatter about the glass's.", "atoms_in_the_cell": {"Ge": 36, "Se": 64}, "structure": {"method": "A learned potential's quench, last relaxed in r²SCAN+rVV10 by our DFT code.", "cubic_cell_side_angstrom": 14.46, "positions_angstrom": {"Ge": [[11.57, 1.74, 14.26], [5.13, 0.34, 2.57], [9.5, 11.16, 11.02], [6.78, 8.55, 5.07], [2.9, 8.35, 13.1], [0.17, 3.46, 5.65], [1.86, 2.09, 8.76], [3.37, 5.73, 0.36], [8.87, 14.27, 7.76], [4.0, 11.51, 11.86], [12.76, 5.13, 9.06], [5.05, 3.92, 8.67], [14.24, 11.62, 4.33], [11.93, 5.69, 2.64], [12.1, 10.14, 12.58], [9.65, 4.57, 0.86], [3.28, 11.4, 3.54], [1.25, 0.42, 4.02], [2.41, 9.15, 9.48], [6.52, 11.35, 2.32], [11.2, 11.83, 6.34], [14.13, 13.77, 13.26], [7.73, 11.08, 7.41], [10.83, 13.07, 14.09], [4.37, 12.74, 5.5], [13.61, 7.79, 10.38], [1.72, 9.02, 5.89], [5.06, 3.97, 12.48], [12.0, 2.28, 7.68], [14.12, 3.0, 2.27], [2.17, 14.3, 10.84], [6.13, 3.71, 1.57], [12.67, 8.54, 5.09], [7.28, 6.06, 6.8], [6.82, 12.83, 13.4], [8.06, 2.58, 7.04]], "Se": [[5.71, 2.72, 6.77], [10.98, 7.07, 4.34], [6.21, 5.98, 8.93], [2.8, 4.37, 12.99], [9.09, 4.6, 6.48], [11.33, 0.2, 1.53], [1.63, 7.32, 0.39], [13.29, 9.79, 3.2], [2.76, 4.19, 8.07], [5.1, 7.36, 14.03], [8.86, 0.85, 5.63], [1.04, 11.27, 6.33], [3.69, 0.57, 4.66], [8.61, 9.8, 9.23], [12.55, 13.18, 4.9], [8.57, 13.22, 11.65], [2.15, 10.55, 13.04], [3.72, 11.14, 9.52], [2.83, 9.04, 3.81], [9.79, 9.6, 12.82], [10.61, 3.71, 2.84], [3.18, 8.09, 7.5], [7.55, 5.58, 1.35], [6.83, 2.14, 3.14], [7.43, 9.21, 2.91], [8.62, 7.99, 6.5], [13.02, 2.16, 4.21], [9.61, 2.96, 13.59], [13.45, 8.2, 12.71], [12.0, 9.74, 7.04], [13.05, 11.61, 14.25], [11.88, 11.36, 10.57], [11.97, 3.17, 9.99], [4.09, 4.76, 2.34], [6.01, 10.59, 12.58], [6.44, 13.08, 4.02], [5.69, 6.42, 5.08], [6.86, 13.12, 8.21], [13.37, 3.23, 0.01], [0.38, 5.81, 10.0], [6.13, 6.16, 12.27], [11.12, 6.42, 0.51], [1.72, 1.9, 2.12], [8.69, 1.7, 9.15], [3.12, 0.08, 8.64], [0.03, 1.49, 7.33], [1.35, 2.07, 11.08], [12.58, 4.62, 6.71], [14.28, 5.34, 2.87], [5.73, 10.17, 6.45], [11.53, 7.14, 9.43], [4.36, 11.16, 1.4], [9.06, 11.52, 5.44], [8.22, 11.87, 0.8], [5.42, 2.6, 10.61], [0.33, 12.86, 11.03], [10.93, 13.22, 8.28], [1.21, 12.54, 2.64], [5.94, 2.44, 14.04], [0.13, 9.71, 9.39], [11.92, 0.27, 12.38], [3.94, 13.83, 12.38], [0.04, 7.36, 6.0], [3.02, 7.39, 10.95]]}}, "density": {"method": "The volume that VASP's r²SCAN+rVV10 gave after the learned potential's quench.", "known_error": "It was about 4% under the measured density in 32 chalcogenide glasses and films.", "g_per_cm3": 4.21}, "thermal_conductivity": {"method": "Calculated by the harmonic theory of Allen and Feldman, in r²SCAN+rVV10 without spin, by our plane-wave PAW DFT code. That relaxed the cell's atoms again at its volume, to 0.003 eV/Å, and found its force constants by perturbation theory, at 300 eV and Γ. They were interpolated to 4×4×4 wavevectors, with the long-ranged forces of the Born charges. A mode's diffusivity sums its couplings to the others by the heat flux, and we gave that sum's delta function a Gaussian's standard deviation of 0.42 meV, which is four spacings of the lower half of the modes. The modes have Bose–Einstein statistics, and the structure is frozen at every temperature. Anharmonicity, the long free paths of sound waves, any electrons' heat and a film's interfaces are left out.", "known_error": "It usually reads low, and it failed its check on changes. For about 35 chalcogenide glasses and films at room temperature, it gave a median of about 0.75 of the measured value, and 0.6 to 1.15 for eight in ten. Most bulk selenides read about 0.7, as did Ge₂Sb₂Te₅, the best-measured film, while one laboratory's films and two Te-rich glasses mostly read high. It followed the changes among bulk Ge–Ga–Se glasses, but among like tellurides it did worse than assuming none. Other temperatures are unchecked, and many such glasses soften or crystallise below 600 K.", "at_300_k_w_per_m_k": 0.151, "along_x_y_and_z_at_300_k_w_per_m_k": [0.146, 0.177, 0.13], "by_temperature_w_per_m_k": {"100 K": 0.131, "150 K": 0.142, "200 K": 0.147, "250 K": 0.149, "300 K": 0.151, "400 K": 0.153, "500 K": 0.154, "600 K": 0.154}}, "dielectric_response": {"method": "Perturbation theory in r²SCAN+rVV10 by our DFT code, on one shifted k-point, with the ions' part from the harmonic modes at Γ. One soft mode can dominate that part in a cell.", "known_error": "These weren't checked against measurements, and defect levels in a quenched cell's gap can inflate them. In 99 chalcogenide cells the electronic constant was a median 6% above that of a method in VASP, and the static one 9%. In this cell, the program warned that the k-points may be too few for this response.", "electronic_dielectric_constant": 6.42, "static_dielectric_constant": 8.99, "mean_born_charges_e": {"Ge": 2.26, "Se": -1.27}}, "run_times": ["r²SCAN+rVV10 relaxation, perturbation theory with a field and Allen–Feldman sums in our DFT code (100 atoms): 1,055 s on 16 vCPUs (AMD EPYC)."]}